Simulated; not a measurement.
{"formula": "Ni2CuZn", "space_group": "I4/mmm", "property": "orbital make-up of the electronic states", "method": {"name": "r²SCAN, with Löwdin's projections of the states", "program": "our DFT code", "known_error": "In our tests on 61 crystals, our DFT code and VASP agreed within 0.05 eV on a centre and 1 point on a share nine times in ten, but another choice of orbitals often changes a share by 10 to 60% of itself, and typically moves a centre by 0.1 eV, or by 0.3 for an early metal's d and 0.7 for a metal's p."}, "notes": ["Our DFT code projects the states on free atoms' orbitals, made orthogonal by Löwdin's method, and our own script averages over energy, so counts and shares are approximate.", "A shell's centre is the mean energy of the middle 80% of its filled states, over all its element's atoms, and its marks are the means around their 10% and 90% points. Its count includes its share of the bonds, so a formally empty shell has one too.", "In our tests against measurement (in arXiv:1505.05245 and arXiv:2007.11150), r²SCAN put the d states of Zn and Cd 1.6 to 3.2 eV too high.", "Energies are from the Fermi level, and states are counted down to −12 eV, or −17 for Zn 3d. A shell may have gaps between its marks, so its centre is a mean and needn't be a level. Weight in a distant band can pull a mark far out, and the centre too.", "Densities of states are of both spins, and are converged to about 5%, except beside narrow peaks and in dips. Those at the Fermi level are averaged over about 0.1 eV, so beside a steep edge they take in its tail.", "The rest of the states lies in shells that aren't named, such as most elements' outer s, or in no orbital, as between the atoms. Most metals' empty p shells aren't projected on, so their neighbours' counts and shares take in part of that weight."], "structure": {"cell": {"a": 3.662, "c": 6.685}, "sites": [["Ni", "4d", 0, 0.5, 0.25], ["Cu", "2a", 0, 0, 0], ["Zn", "2b", 0, 0, 0.5]], "relaxed_in": "r²SCAN", "starting_structure": "a calculated one from the Alexandria database"}, "values": {"filled_shells": {"Ni 3d": {"electrons_per_atom": 9.0, "centre_eV": -1.47, "lower_mark_eV": -3.4, "upper_mark_eV": -0.4}, "Cu 3d": {"electrons_per_atom": 9.8, "centre_eV": -2.95, "lower_mark_eV": -4.0, "upper_mark_eV": -1.2}, "Zn 3d": {"electrons_per_atom": 10.0, "centre_eV": -7.22, "lower_mark_eV": -7.4, "upper_mark_eV": -6.6}}, "states_at_the_fermi_level_per_eV_per_atom": 0.54, "mean_states_per_eV_per_atom_in_ranges_from_the_fermi_level": {"−1.5 to 0 eV": 2.03, "−0.3 to 0 eV": 0.76, "0 to 0.3 eV": 0.44, "0 to 1.5 eV": 0.33}, "shares_at_the_fermi_level_percent": {"Ni 3d": 70, "Cu 3d": 8, "Zn 3d": 1, "the rest": 21}, "states_at_the_fermi_level_per_eV_per_atom_of_its_element": {"Ni 3d": 0.76, "Cu 3d": 0.17, "Zn 3d": 0.013}}, "ground_state": {"method": "r²SCAN", "program": "our DFT code", "energy_above_hull_meV_per_atom": 27, "magnetic_order": "none"}, "notes_on_the_results": {"notes": ["Within 1.5 eV of the Fermi level the density of states, per eV and atom and averaged over about 0.1 eV, is highest (2.99) at −0.55 eV. It stays above half of that from −1.98 to −0.33 eV, which reaches beyond those 1.5 eV. Within 1.5 eV of the Fermi level it is lowest (0.26) at +0.75 eV."]}, "run_times": {"this_property": ["Our DFT code, r²SCAN single point with density of states (4 atoms, 11×11×11 k-mesh, 20×20×20 k-mesh for the density of states): 28 s on 4 vCPUs (AMD EPYC)."]}}